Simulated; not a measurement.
{"formula": "V2FeB2", "space_group": "Immm", "property": "magnetic moments under pressure", "method": {"name": "r²SCAN, from cells of slightly less and more volume with the shape and atoms relaxed, at 0 K", "program": "dft", "known_error": "In our tests of r²SCAN on three strongly magnetic metals, the net moment's fall with pressure was within 12% of the measured one in two of them, but three times too small in YFe₂, and in 29 crystals whose d ln m/d ln V was 1 or more, another meta-GGA found no magnetic order in half, and typically differed by a factor of two in the rest."}, "notes": ["The remaining notes are on the crystal's structure and ground state.", "r²SCAN puts the magnetic metals Cr, Fe and Co too low in energy beside many of their compounds, so one that has been made can seem unstable, most of all where that element is among its competing phases.", "r²SCAN can give a metal moments that are too large, or that the real one lacks, and can choose the wrong order."], "values": {"log_moment_slope_with_log_volume": 2.03, "hydrostatic_bulk_modulus_GPa": 259}, "structure": {"cell": {"a": 3.047, "b": 4.547, "c": 6.788}, "sites": [["V", "4i", 0, 0, 0.2909], ["Fe", "2b", 0, 0.5, 0.5], ["B", "4g", 0, 0.3099, 0]], "relaxed_in": "r²SCAN", "starting_structure": "a guess, made by putting other elements into a known structure and scaling its cell"}, "ground_state": {"method": "r²SCAN", "program": "dft", "energy_above_hull_meV_per_atom": 126, "magnetic_order": "ferromagnetic"}, "notes_on_the_results": {"notes": ["With 2% less and more volume (steps of 0.02 in ln V), and the shape and atoms relaxed, in the same magnetic order, the pressure changes by +5.41 and −4.96 GPa, which is a bulk modulus of 259 GPa. Each 1% of volume changes a by 0.35%, b by 0.34% and c by 0.31%.", "The integral of the spin density's size, which is 0.48 μB per atom, changes by −4.12% when squeezed and by +4.01% when stretched, so d ln m/d ln V is 2.03. The net moment changes by −0.062 and +0.056 μB per formula unit.", "The remaining notes are on the crystal's structure and ground state.", "Another structure of this formula, one from Alexandria in space group P4/mbm, lies 75 meV per atom below the crystal."]}, "run_times": {"this_property": ["r²SCAN relaxation in a fixed cell, 6 runs (5 atoms, 1,944 k-points, spin-polarised): from 10 s to 28 s (both of those: 3 steps) on 16 vCPUs, summing to 84 s."]}}